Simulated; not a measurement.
{"material": "amorphous Ba₂La₂O₅ on GaN", "family": "amorphous insulators on GaN and silicon carbide", "design": {"channel": "GaN", "host": "Ba", "guest": "La", "share": 0.5, "nitrogen": 0}, "what": "one periodic stack of amorphous Ba₂La₂O₅ and GaN(0001), with two interfaces", "formula": "Ba20Ga120La20H18N120O59", "method": "Quenched from the melt with the learned potential PET-MAD, and partly relaxed in r²SCAN with the channel's inner planes held. The barriers use this stack's line-up, HSE06 edges for the channel, and dielectric-dependent PBE0 edges for the vibrating glass. The channel is two mirrored halves, whose backs are capped with hydrogen and face each other across a gap.", "check_against_measurements": {"summary": "Barriers for holes were compared with 18 photoemission values from three groups, mostly of simple oxides on GaN. A change of insulator within one group's values was 0.63 eV off, against 1.03 eV for predicting no change, but among the metal oxides alone it was hardly better than predicting no change. Barriers for electrons failed the same check (1.6 eV off, no better than no change), and oxynitrides, the interface's own dipole and the other properties are unchecked.", "properties": {"barrier for holes": {"bar": "missed, with an error in a change of 0.63 eV, where 0.5 was allowed and predicting no change gives 1.03", "least_change_taken_as_resolved": "0.65 eV"}}, "failed": {"barrier for electrons": "an error in a change of 1.63 eV, against a bar of 0.50 and 1.60 for predicting no change"}}, "known_limit": "Against 12 measured cases on GaN and SiC, ten of this method's conduction edges were within about 0.8 eV, as often high as low. MgO's was about 3 eV too low, and that of an oxide of Al and Ti 1.5 eV too high. So a change in the barrier for electrons between insulators was no better than predicting none.", "caveats": ["By our own rule, a cell is partly crystallised if its cations' strongest Bragg peak is over half a perfect crystal's. Glassy ones have 0.15 to 0.4 of it, and some lie between.", "The hybrid's gaps of these glasses can miss those of real films by about 2 eV either way. Silica's is 9.9 eV against a measured 8.9 (Afanas'ev and Stesmans, 2000), and MgO's barriers on GaN are 2.3 eV for holes and 0.1 for electrons, against a measured 1.2 and 2.8 (Supardan and colleagues, 2019)."], "against_photoemission": "This very pair wasn't compared. In the check's La₂O₃ on GaN, the barrier for holes is 0.97 eV below one group's measured value. This design may miss by another amount.", "quench_ps": 13.8, "partly_crystallised": false, "strongest_bragg_peak_of_the_cations": 0.422, "barriers_ev": {"electrons": 1.661, "holes": -0.57}, "r2scan_gap_at_one_k_point_ev": 1.297, "largest_force_left_ev_angstrom": 0.038, "structure_from_learned_potential": {"lattice_angstrom": [[9.567, 5.524, 0.0], [-9.567, 5.524, 0.0], [0.0, 0.0, 50.402]], "sites_fractional": [["Ga", 0.9995, 0.4935, 0.5587], ["Ga", 0.1673, 0.8426, 0.5579], ["Ga", 0.9997, 0.9949, 0.546], ["Ga", 0.163, 0.3213, 0.5585], ["Ga", 0.3266, 0.6658, 0.5598], ["Ga", 0.3336, 0.1666, 0.5472], ["Ga", 0.4961, 0.5056, 0.5584], ["Ga", 0.6638, 0.8286, 0.5485], ["Ga", 0.5034, 0.0089, 0.5598], ["Ga", 0.664, 0.3371, 0.5595], ["Ga", 0.8354, 0.6688, 0.5582], ["Ga", 0.8315, 0.16, 0.5589], ["N", 0.1637, 0.6701, 0.5458], ["N", 0.3378, 0.0009, 0.5429], ["N", 0.1651, 0.1629, 0.541], ["N", 0.3256, 0.4979, 0.5453], ["N", 0.4982, 0.8354, 0.5459], ["N", 0.4986, 0.3387, 0.5445], ["N", 0.6661, 0.6631, 0.5431], ["N", 0.8322, 0.9967, 0.5426], ["N", 0.669, 0.1711, 0.5454], ["N", 0.8334, 0.5002, 0.5455], ["N", 0.9987, 0.8286, 0.542], ["N", 0.999, 0.325, 0.5449], ["Ga", 0.1657, 0.666, 0.5064], ["Ga", 0.3338, 0.997, 0.5041], ["Ga", 0.1672, 0.1694, 0.5022], ["Ga", 0.3321, 0.5001, 0.5063], ["Ga", 0.4962, 0.8332, 0.5052], ["Ga", 0.5039, 0.3374, 0.5046], ["Ga", 0.6671, 0.6638, 0.5042], ["Ga", 0.8322, 0.0019, 0.5029], ["Ga", 0.6669, 0.1679, 0.5064], ["Ga", 0.834, 0.4995, 0.5063], ["Ga", 0.9998, 0.8289, 0.5036], ["Ga", 0.9999, 0.3327, 0.506], ["N", 0.0, 0.5, 0.4924], ["N", 0.1667, 0.8333, 0.4924], ["N", 0.0, 0.0, 0.4924], ["N", 0.1667, 0.3333, 0.4924], ["N", 0.3333, 0.6667, 0.4924], ["N", 0.3333, 0.1667, 0.4924], ["N", 0.5, 0.5, 0.4924], ["N", 0.6667, 0.8333, 0.4924], ["N", 0.5, 0.0, 0.4924], ["N", 0.6667, 0.3333, 0.4924], ["N", 0.8333, 0.6667, 0.4924], ["N", 0.8333, 0.1667, 0.4924], ["Ga", 0.0, 0.5, 0.4536], ["Ga", 0.1667, 0.8333, 0.4536], ["Ga", 0.0, 0.0, 0.4536], ["Ga", 0.1667, 0.3333, 0.4536], ["Ga", 0.3333, 0.6667, 0.4536], ["Ga", 0.3333, 0.1667, 0.4536], ["Ga", 0.5, 0.5, 0.4536], ["Ga", 0.6667, 0.8333, 0.4536], ["Ga", 0.5, 0.0, 0.4536], ["Ga", 0.6667, 0.3333, 0.4536], ["Ga", 0.8333, 0.6667, 0.4536], ["Ga", 0.8333, 0.1667, 0.4536], ["N", 0.1667, 0.6667, 0.4409], ["N", 0.3333, 1.0, 0.4409], ["N", 0.1667, 0.1667, 0.4409], ["N", 0.3333, 0.5, 0.4409], ["N", 0.5, 0.8333, 0.4409], ["N", 0.5, 0.3333, 0.4409], ["N", 0.6667, 0.6667, 0.4409], ["N", 0.8333, 1.0, 0.4409], ["N", 0.6667, 0.1667, 0.4409], ["N", 0.8333, 0.5, 0.4409], ["N", 0.0, 0.8333, 0.4409], ["N", 1.0, 0.3333, 0.4409], ["Ga", 0.1667, 0.6667, 0.4021], ["Ga", 0.3333, 1.0, 0.4021], ["Ga", 0.1667, 0.1667, 0.4021], ["Ga", 0.3333, 0.5, 0.4021], ["Ga", 0.5, 0.8333, 0.4021], ["Ga", 0.5, 0.3333, 0.4021], ["Ga", 0.6667, 0.6667, 0.4021], ["Ga", 0.8333, 1.0, 0.4021], ["Ga", 0.6667, 0.1667, 0.4021], ["Ga", 0.8333, 0.5, 0.4021], ["Ga", 0.0, 0.8333, 0.4021], ["Ga", 1.0, 0.3333, 0.4021], ["N", 0.0, 0.5, 0.3894], ["N", 0.1667, 0.8333, 0.3894], ["N", 0.0, 0.0, 0.3894], ["N", 0.1667, 0.3333, 0.3894], ["N", 0.3333, 0.6667, 0.3894], ["N", 0.3333, 0.1667, 0.3894], ["N", 0.5, 0.5, 0.3894], ["N", 0.6667, 0.8333, 0.3894], ["N", 0.5, 0.0, 0.3894], ["N", 0.6667, 0.3333, 0.3894], ["N", 0.8333, 0.6667, 0.3894], ["N", 0.8333, 0.1667, 0.3894], ["Ga", 0.0, 0.5, 0.3506], ["Ga", 0.1667, 0.8333, 0.3506], ["Ga", 0.0, 0.0, 0.3506], ["Ga", 0.1667, 0.3333, 0.3506], ["Ga", 0.3333, 0.6667, 0.3506], ["Ga", 0.3333, 0.1667, 0.3506], ["Ga", 0.5, 0.5, 0.3506], ["Ga", 0.6667, 0.8333, 0.3506], ["Ga", 0.5, 0.0, 0.3506], ["Ga", 0.6667, 0.3333, 0.3506], ["Ga", 0.8333, 0.6667, 0.3506], ["Ga", 0.8333, 0.1667, 0.3506], ["N", 0.1667, 0.6667, 0.3379], ["N", 0.3333, 1.0, 0.3379], ["N", 0.1667, 0.1667, 0.3379], ["N", 0.3333, 0.5, 0.3379], ["N", 0.5, 0.8333, 0.3379], ["N", 0.5, 0.3333, 0.3379], ["N", 0.6667, 0.6667, 0.3379], ["N", 0.8333, 1.0, 0.3379], ["N", 0.6667, 0.1667, 0.3379], ["N", 0.8333, 0.5, 0.3379], ["N", 0.0, 0.8333, 0.3379], ["N", 1.0, 0.3333, 0.3379], ["H", 0.3333, 1.0, 0.3176], ["H", 0.1667, 0.1667, 0.3176], ["H", 0.3333, 0.5, 0.3176], ["H", 0.5, 0.8333, 0.3176], ["H", 0.6667, 0.6667, 0.3176], ["H", 0.6667, 0.1667, 0.3176], ["H", 0.8333, 0.5, 0.3176], ["H", 0.0, 0.8333, 0.3176], ["H", 1.0, 0.3333, 0.3176], ["Ga", 0.004, 0.5012, 0.9986], ["Ga", 0.1635, 0.8298, 0.008], ["Ga", 0.0065, 0.0005, 0.997], ["Ga", 0.1693, 0.3376, 0.9991], ["Ga", 0.3401, 0.68, 0.9985], ["Ga", 0.3345, 0.171, 0.009], ["Ga", 0.5003, 0.5108, 0.9995], ["Ga", 0.6765, 0.8387, 0.9978], ["Ga", 0.505, 0.0012, 0.0096], ["Ga", 0.6532, 0.3216, 0.9989], ["Ga", 0.8291, 0.6596, 0.9975], ["Ga", 0.8383, 0.1709, 0.9975], ["N", 0.1691, 0.6674, 0.0138], ["N", 0.3338, 0.0002, 0.0129], ["N", 0.1661, 0.1673, 0.0133], ["N", 0.3331, 0.5087, 0.0122], ["N", 0.5084, 0.8362, 0.0138], ["N", 0.4993, 0.3401, 0.0137], ["N", 0.6712, 0.6707, 0.0123], ["N", 0.8425, 0.0054, 0.0112], ["N", 0.6711, 0.168, 0.0138], ["N", 0.8281, 0.4918, 0.0106], ["N", 0.9966, 0.83, 0.0122], ["N", 0.0017, 0.3353, 0.0123], ["Ga", 0.1668, 0.6633, 0.0525], ["Ga", 0.333, 0.9997, 0.0546], ["Ga", 0.1628, 0.1668, 0.0523], ["Ga", 0.3331, 0.5005, 0.0509], ["Ga", 0.5013, 0.8297, 0.0526], ["Ga", 0.5034, 0.3379, 0.0527], ["Ga", 0.6677, 0.6677, 0.0509], ["Ga", 0.834, 0.0009, 0.0503], ["Ga", 0.6716, 0.1706, 0.0526], ["Ga", 0.8335, 0.4997, 0.0503], ["Ga", 0.9958, 0.8328, 0.0519], ["Ga", 1.0, 0.3334, 0.0509], ["N", 0.0, 0.5, 0.0642], ["N", 0.1667, 0.8333, 0.0642], ["N", 0.0, 0.0, 0.0642], ["N", 0.1667, 0.3333, 0.0642], ["N", 0.3333, 0.6667, 0.0642], ["N", 0.3333, 0.1667, 0.0642], ["N", 0.5, 0.5, 0.0642], ["N", 0.6667, 0.8333, 0.0642], ["N", 0.5, 0.0, 0.0642], ["N", 0.6667, 0.3333, 0.0642], ["N", 0.8333, 0.6667, 0.0642], ["N", 0.8333, 0.1667, 0.0642], ["Ga", 0.0, 0.5, 0.1031], ["Ga", 0.1667, 0.8333, 0.1031], ["Ga", 0.0, 0.0, 0.1031], ["Ga", 0.1667, 0.3333, 0.1031], ["Ga", 0.3333, 0.6667, 0.1031], ["Ga", 0.3333, 0.1667, 0.1031], ["Ga", 0.5, 0.5, 0.1031], ["Ga", 0.6667, 0.8333, 0.1031], ["Ga", 0.5, 0.0, 0.1031], ["Ga", 0.6667, 0.3333, 0.1031], ["Ga", 0.8333, 0.6667, 0.1031], ["Ga", 0.8333, 0.1667, 0.1031], ["N", 0.1667, 0.6667, 0.1158], ["N", 0.3333, 1.0, 0.1158], ["N", 0.1667, 0.1667, 0.1158], ["N", 0.3333, 0.5, 0.1158], ["N", 0.5, 0.8333, 0.1158], ["N", 0.5, 0.3333, 0.1158], ["N", 0.6667, 0.6667, 0.1158], ["N", 0.8333, 1.0, 0.1158], ["N", 0.6667, 0.1667, 0.1158], ["N", 0.8333, 0.5, 0.1158], ["N", 0.0, 0.8333, 0.1158], ["N", 1.0, 0.3333, 0.1158], ["Ga", 0.1667, 0.6667, 0.1546], ["Ga", 0.3333, 1.0, 0.1546], ["Ga", 0.1667, 0.1667, 0.1546], ["Ga", 0.3333, 0.5, 0.1546], ["Ga", 0.5, 0.8333, 0.1546], ["Ga", 0.5, 0.3333, 0.1546], ["Ga", 0.6667, 0.6667, 0.1546], ["Ga", 0.8333, 1.0, 0.1546], ["Ga", 0.6667, 0.1667, 0.1546], ["Ga", 0.8333, 0.5, 0.1546], ["Ga", 0.0, 0.8333, 0.1546], ["Ga", 1.0, 0.3333, 0.1546], ["N", 0.0, 0.5, 0.1673], ["N", 0.1667, 0.8333, 0.1673], ["N", 0.0, 0.0, 0.1673], ["N", 0.1667, 0.3333, 0.1673], ["N", 0.3333, 0.6667, 0.1673], ["N", 0.3333, 0.1667, 0.1673], ["N", 0.5, 0.5, 0.1673], ["N", 0.6667, 0.8333, 0.1673], ["N", 0.5, 0.0, 0.1673], ["N", 0.6667, 0.3333, 0.1673], ["N", 0.8333, 0.6667, 0.1673], ["N", 0.8333, 0.1667, 0.1673], ["Ga", 0.0, 0.5, 0.2061], ["Ga", 0.1667, 0.8333, 0.2061], ["Ga", 0.0, 0.0, 0.2061], ["Ga", 0.1667, 0.3333, 0.2061], ["Ga", 0.3333, 0.6667, 0.2061], ["Ga", 0.3333, 0.1667, 0.2061], ["Ga", 0.5, 0.5, 0.2061], ["Ga", 0.6667, 0.8333, 0.2061], ["Ga", 0.5, 0.0, 0.2061], ["Ga", 0.6667, 0.3333, 0.2061], ["Ga", 0.8333, 0.6667, 0.2061], ["Ga", 0.8333, 0.1667, 0.2061], ["N", 0.1667, 0.6667, 0.2188], ["N", 0.3333, 1.0, 0.2188], ["N", 0.1667, 0.1667, 0.2188], ["N", 0.3333, 0.5, 0.2188], ["N", 0.5, 0.8333, 0.2188], ["N", 0.5, 0.3333, 0.2188], ["N", 0.6667, 0.6667, 0.2188], ["N", 0.8333, 1.0, 0.2188], ["N", 0.6667, 0.1667, 0.2188], ["N", 0.8333, 0.5, 0.2188], ["N", 0.0, 0.8333, 0.2188], ["N", 1.0, 0.3333, 0.2188], ["H", 0.3333, 1.0, 0.2391], ["H", 0.1667, 0.1667, 0.2391], ["H", 0.3333, 0.5, 0.2391], ["H", 0.5, 0.8333, 0.2391], ["H", 0.6667, 0.6667, 0.2391], ["H", 0.6667, 0.1667, 0.2391], ["H", 0.8333, 0.5, 0.2391], ["H", 0.0, 0.8333, 0.2391], ["H", 1.0, 0.3333, 0.2391], ["La", 0.807, 0.8266, 0.8091], ["La", 0.8021, 0.2924, 0.6178], ["O", 0.1014, 0.8719, 0.7141], ["O", 0.1427, 0.9773, 0.6482], ["O", 0.3237, 0.6731, 0.5962], ["La", 0.4351, 0.5923, 0.6811], ["O", 0.2091, 0.5114, 0.6576], ["O", 0.631, 0.4529, 0.7585], ["O", 0.4264, 0.1575, 0.7254], ["La", 0.9821, 0.139, 0.9346], ["Ba", 0.2531, 0.8553, 0.8734], ["La", 0.3799, 0.3215, 0.7489], ["O", 0.6544, 0.6143, 0.8353], ["O", 0.8794, 0.8593, 0.7659], ["La", 0.8263, 0.2179, 0.8101], ["La", 0.6788, 0.5583, 0.624], ["O", 0.3288, 0.1801, 0.7911], ["Ba", 0.1059, 0.6898, 0.6221], ["O", 0.6005, 0.8083, 0.7917], ["O", 0.3713, 0.7714, 0.7488], ["O", 0.8176, 0.3728, 0.8914], ["O", 0.18, 0.263, 0.592], ["O", 0.4981, 0.5163, 0.9637], ["Ba", 0.1401, 0.4984, 0.7543], ["O", 0.4552, 0.4595, 0.6477], ["Ba", 0.5626, 0.9842, 0.9435], ["O", 0.1419, 0.3354, 0.9093], ["O", 0.7515, 0.7977, 0.6442], ["O", 0.8372, 0.4981, 0.7118], ["O", 0.0072, 0.6623, 0.7726], ["O", 0.6806, 0.85, 0.962], ["Ba", 0.4157, 0.6101, 0.8252], ["O", 0.8313, 0.6526, 0.9611], ["Ba", 0.0618, 0.4269, 0.8714], ["O", 0.9427, 0.0427, 0.6979], ["Ba", 0.3506, 0.1182, 0.6152], ["O", 0.6651, 0.7257, 0.7111], ["O", 0.6603, 0.0367, 0.7188], ["O", 0.8263, 0.0184, 0.9006], ["La", 0.6435, 0.1586, 0.8737], ["La", 0.6842, 0.2572, 0.7347], ["Ba", 0.9643, 0.9663, 0.6144], ["O", 0.9193, 0.2906, 0.7341], ["O", 0.548, 0.2929, 0.8596], ["La", 0.6719, 0.6762, 0.9337], ["O", 0.555, 0.469, 0.908], ["Ba", 0.577, 0.3509, 0.8083], ["O", 0.9689, 0.7786, 0.839], ["La", 0.8296, 0.6377, 0.7431], ["O", 0.8352, 0.4124, 0.8328], ["O", 0.1652, 0.9047, 0.5911], ["O", 0.9346, 0.0648, 0.8225], ["O", 0.0541, 0.3968, 0.8008], ["Ba", 0.5611, 0.8587, 0.6171], ["Ba", 0.4618, 0.9392, 0.7948], ["Ba", 0.8062, 0.405, 0.9394], ["O", 0.5781, 0.25, 0.9661], ["La", 0.9305, 0.9267, 0.873], ["O", 0.4831, 0.8192, 0.6683], ["O", 0.0018, 0.4649, 0.5944], ["La", 0.0264, 0.6199, 0.8155], ["Ba", 0.3763, 0.9077, 0.7082], ["O", 0.3634, 0.4801, 0.7803], ["O", 0.2487, 0.3625, 0.8432], ["O", 0.1744, 0.3265, 0.9635], ["O", 0.0497, 0.0017, 0.9621], ["Ba", 0.9634, 0.3955, 0.6836], ["O", 0.256, 0.7326, 0.8297], ["Ba", 0.327, 0.2718, 0.8784], ["Ba", 0.0607, 0.8037, 0.9338], ["O", 0.1246, 0.1787, 0.7542], ["O", 0.4665, 0.0167, 0.9012], ["Ba", 0.3901, 0.2873, 0.9435], ["O", 0.4957, 0.0232, 0.5955], ["La", 0.7313, 0.5215, 0.8697], ["O", 0.8138, 0.1069, 0.5935], ["O", 0.6447, 0.3476, 0.5956], ["Ba", 0.1916, 0.1075, 0.6905], ["Ba", 0.1508, 0.9437, 0.7616], ["O", 0.8274, 0.1824, 0.9614], ["O", 0.5061, 0.5445, 0.5935], ["La", 0.8955, 0.0725, 0.7397], ["La", 0.7213, 0.9657, 0.6795], ["O", 0.8493, 0.7263, 0.901], ["O", 0.8592, 0.5142, 0.6429], ["La", 0.1657, 0.2497, 0.8041], ["O", 0.355, 0.7412, 0.9643], ["O", 0.1275, 0.0093, 0.8949], ["O", 0.8454, 0.7111, 0.593], ["La", 0.2207, 0.5386, 0.938], ["La", 0.5217, 0.6915, 0.7506], ["O", 0.1657, 0.6417, 0.9037], ["O", 0.6254, 0.0644, 0.8334], ["O", 0.3543, 0.4887, 0.7217], ["O", 0.0395, 0.5308, 0.9631], ["La", 0.2851, 0.4638, 0.6184], ["Ba", 0.8998, 0.7496, 0.6808], ["O", 0.7886, 0.1744, 0.6559], ["O", 0.6692, 0.1936, 0.7785]]}, "structure_after_r2scan": {"lattice_angstrom": [[9.567, 5.524, 0.0], [-9.567, 5.524, 0.0], [0.0, 0.0, 50.402]], "sites_fractional": [["Ga", 0.9968, 0.492, 0.559], ["Ga", 0.1664, 0.8415, 0.5583], ["Ga", 0.0002, 0.9943, 0.5483], ["Ga", 0.1625, 0.321, 0.5581], ["Ga", 0.3237, 0.6645, 0.5598], ["Ga", 0.3313, 0.1661, 0.5494], ["Ga", 0.4943, 0.5066, 0.5586], ["Ga", 0.6638, 0.8285, 0.5501], ["Ga", 0.5033, 0.0098, 0.5602], ["Ga", 0.661, 0.3374, 0.5591], ["Ga", 0.8341, 0.6673, 0.5585], ["Ga", 0.8317, 0.1603, 0.5589], ["N", 0.1609, 0.6689, 0.5455], ["N", 0.3372, 0.0015, 0.5432], ["N", 0.1638, 0.1617, 0.541], ["N", 0.3241, 0.4979, 0.5449], ["N", 0.4976, 0.8351, 0.5459], ["N", 0.4955, 0.3386, 0.5443], ["N", 0.6658, 0.6634, 0.5431], ["N", 0.8325, 0.9962, 0.5427], ["N", 0.6688, 0.1718, 0.5452], ["N", 0.8315, 0.4993, 0.5452], ["N", 0.9974, 0.828, 0.5422], ["N", 0.9986, 0.3252, 0.5446], ["Ga", 0.1651, 0.6661, 0.5067], ["Ga", 0.3339, 0.9979, 0.5048], ["Ga", 0.167, 0.1686, 0.5028], ["Ga", 0.3318, 0.5001, 0.5064], ["Ga", 0.4966, 0.8333, 0.5058], ["Ga", 0.5024, 0.3366, 0.5051], ["Ga", 0.6671, 0.6643, 0.5048], ["Ga", 0.8326, 0.0015, 0.5036], ["Ga", 0.6669, 0.1679, 0.5066], ["Ga", 0.8337, 0.4996, 0.5065], ["Ga", 0.9996, 0.8296, 0.5042], ["Ga", 0.9999, 0.3328, 0.5062], ["N", 0.0, 0.5, 0.4924], ["N", 0.1667, 0.8333, 0.4924], ["N", 0.0, 0.0, 0.4924], ["N", 0.1667, 0.3333, 0.4924], ["N", 0.3333, 0.6667, 0.4924], ["N", 0.3333, 0.1667, 0.4924], ["N", 0.5, 0.5, 0.4924], ["N", 0.6667, 0.8333, 0.4924], ["N", 0.5, 0.0, 0.4924], ["N", 0.6667, 0.3333, 0.4924], ["N", 0.8333, 0.6667, 0.4924], ["N", 0.8333, 0.1667, 0.4924], ["Ga", 0.0, 0.5, 0.4536], ["Ga", 0.1667, 0.8333, 0.4536], ["Ga", 0.0, 0.0, 0.4536], ["Ga", 0.1667, 0.3333, 0.4536], ["Ga", 0.3333, 0.6667, 0.4536], ["Ga", 0.3333, 0.1667, 0.4536], ["Ga", 0.5, 0.5, 0.4536], ["Ga", 0.6667, 0.8333, 0.4536], ["Ga", 0.5, 0.0, 0.4536], ["Ga", 0.6667, 0.3333, 0.4536], ["Ga", 0.8333, 0.6667, 0.4536], ["Ga", 0.8333, 0.1667, 0.4536], ["N", 0.1667, 0.6667, 0.4409], ["N", 0.3333, 1.0, 0.4409], ["N", 0.1667, 0.1667, 0.4409], ["N", 0.3333, 0.5, 0.4409], ["N", 0.5, 0.8333, 0.4409], ["N", 0.5, 0.3333, 0.4409], ["N", 0.6667, 0.6667, 0.4409], ["N", 0.8333, 1.0, 0.4409], ["N", 0.6667, 0.1667, 0.4409], ["N", 0.8333, 0.5, 0.4409], ["N", 0.0, 0.8333, 0.4409], ["N", 1.0, 0.3333, 0.4409], ["Ga", 0.1667, 0.6667, 0.4021], ["Ga", 0.3333, 1.0, 0.4021], ["Ga", 0.1667, 0.1667, 0.4021], ["Ga", 0.3333, 0.5, 0.4021], ["Ga", 0.5, 0.8333, 0.4021], ["Ga", 0.5, 0.3333, 0.4021], ["Ga", 0.6667, 0.6667, 0.4021], ["Ga", 0.8333, 1.0, 0.4021], ["Ga", 0.6667, 0.1667, 0.4021], ["Ga", 0.8333, 0.5, 0.4021], ["Ga", 0.0, 0.8333, 0.4021], ["Ga", 1.0, 0.3333, 0.4021], ["N", 0.0, 0.5, 0.3894], ["N", 0.1667, 0.8333, 0.3894], ["N", 0.0, 0.0, 0.3894], ["N", 0.1667, 0.3333, 0.3894], ["N", 0.3333, 0.6667, 0.3894], ["N", 0.3333, 0.1667, 0.3894], ["N", 0.5, 0.5, 0.3894], ["N", 0.6667, 0.8333, 0.3894], ["N", 0.5, 0.0, 0.3894], ["N", 0.6667, 0.3333, 0.3894], ["N", 0.8333, 0.6667, 0.3894], ["N", 0.8333, 0.1667, 0.3894], ["Ga", 0.0, 0.5, 0.3506], ["Ga", 0.1667, 0.8333, 0.3506], ["Ga", 0.0, 0.0, 0.3506], ["Ga", 0.1667, 0.3333, 0.3506], ["Ga", 0.3333, 0.6667, 0.3506], ["Ga", 0.3333, 0.1667, 0.3506], ["Ga", 0.5, 0.5, 0.3506], ["Ga", 0.6667, 0.8333, 0.3506], ["Ga", 0.5, 0.0, 0.3506], ["Ga", 0.6667, 0.3333, 0.3506], ["Ga", 0.8333, 0.6667, 0.3506], ["Ga", 0.8333, 0.1667, 0.3506], ["N", 0.1667, 0.6667, 0.3379], ["N", 0.3333, 1.0, 0.3379], ["N", 0.1667, 0.1667, 0.3379], ["N", 0.3333, 0.5, 0.3379], ["N", 0.5, 0.8333, 0.3379], ["N", 0.5, 0.3333, 0.3379], ["N", 0.6667, 0.6667, 0.3379], ["N", 0.8333, 1.0, 0.3379], ["N", 0.6667, 0.1667, 0.3379], ["N", 0.8333, 0.5, 0.3379], ["N", 0.0, 0.8333, 0.3379], ["N", 1.0, 0.3333, 0.3379], ["H", 0.3333, 1.0, 0.3176], ["H", 0.1667, 0.1667, 0.3176], ["H", 0.3333, 0.5, 0.3176], ["H", 0.5, 0.8333, 0.3176], ["H", 0.6667, 0.6667, 0.3176], ["H", 0.6667, 0.1667, 0.3176], ["H", 0.8333, 0.5, 0.3176], ["H", 0.0, 0.8333, 0.3176], ["H", 1.0, 0.3333, 0.3176], ["Ga", 0.004, 0.5004, 0.9985], ["Ga", 0.1637, 0.8288, 0.0067], ["Ga", 0.0071, 0.9998, 0.9975], ["Ga", 0.1701, 0.3369, 0.998], ["Ga", 0.3405, 0.679, 0.9977], ["Ga", 0.3352, 0.1712, 0.007], ["Ga", 0.5015, 0.5097, 0.9993], ["Ga", 0.6759, 0.8376, 0.9986], ["Ga", 0.5057, 0.0018, 0.0067], ["Ga", 0.6535, 0.3206, 0.999], ["Ga", 0.8287, 0.6596, 0.9971], ["Ga", 0.8388, 0.1695, 0.9971], ["N", 0.1698, 0.6672, 0.0136], ["N", 0.3341, 0.0001, 0.0127], ["N", 0.1678, 0.1681, 0.0133], ["N", 0.3337, 0.5081, 0.0119], ["N", 0.5072, 0.8367, 0.0136], ["N", 0.4997, 0.339, 0.0139], ["N", 0.6715, 0.6699, 0.0127], ["N", 0.8434, 0.0052, 0.0116], ["N", 0.6718, 0.1667, 0.0137], ["N", 0.8285, 0.4916, 0.0107], ["N", 0.9971, 0.8288, 0.0125], ["N", 0.0028, 0.3345, 0.0121], ["Ga", 0.1669, 0.6636, 0.052], ["Ga", 0.3334, 0.9999, 0.0536], ["Ga", 0.1637, 0.1673, 0.0518], ["Ga", 0.333, 0.5007, 0.0504], ["Ga", 0.5011, 0.8308, 0.0519], ["Ga", 0.5026, 0.3372, 0.0522], ["Ga", 0.6676, 0.6673, 0.0508], ["Ga", 0.8344, 0.0012, 0.0501], ["Ga", 0.6707, 0.1693, 0.0521], ["Ga", 0.8332, 0.4995, 0.0499], ["Ga", 0.9961, 0.8325, 0.0515], ["Ga", 0.0002, 0.3331, 0.0504], ["N", 0.0, 0.5, 0.0642], ["N", 0.1667, 0.8333, 0.0642], ["N", 0.0, 0.0, 0.0642], ["N", 0.1667, 0.3333, 0.0642], ["N", 0.3333, 0.6667, 0.0642], ["N", 0.3333, 0.1667, 0.0642], ["N", 0.5, 0.5, 0.0642], ["N", 0.6667, 0.8333, 0.0642], ["N", 0.5, 0.0, 0.0642], ["N", 0.6667, 0.3333, 0.0642], ["N", 0.8333, 0.6667, 0.0642], ["N", 0.8333, 0.1667, 0.0642], ["Ga", 0.0, 0.5, 0.1031], ["Ga", 0.1667, 0.8333, 0.1031], ["Ga", 0.0, 0.0, 0.1031], ["Ga", 0.1667, 0.3333, 0.1031], ["Ga", 0.3333, 0.6667, 0.1031], ["Ga", 0.3333, 0.1667, 0.1031], ["Ga", 0.5, 0.5, 0.1031], ["Ga", 0.6667, 0.8333, 0.1031], ["Ga", 0.5, 0.0, 0.1031], ["Ga", 0.6667, 0.3333, 0.1031], ["Ga", 0.8333, 0.6667, 0.1031], ["Ga", 0.8333, 0.1667, 0.1031], ["N", 0.1667, 0.6667, 0.1158], ["N", 0.3333, 1.0, 0.1158], ["N", 0.1667, 0.1667, 0.1158], ["N", 0.3333, 0.5, 0.1158], ["N", 0.5, 0.8333, 0.1158], ["N", 0.5, 0.3333, 0.1158], ["N", 0.6667, 0.6667, 0.1158], ["N", 0.8333, 1.0, 0.1158], ["N", 0.6667, 0.1667, 0.1158], ["N", 0.8333, 0.5, 0.1158], ["N", 0.0, 0.8333, 0.1158], ["N", 1.0, 0.3333, 0.1158], ["Ga", 0.1667, 0.6667, 0.1546], ["Ga", 0.3333, 1.0, 0.1546], ["Ga", 0.1667, 0.1667, 0.1546], ["Ga", 0.3333, 0.5, 0.1546], ["Ga", 0.5, 0.8333, 0.1546], ["Ga", 0.5, 0.3333, 0.1546], ["Ga", 0.6667, 0.6667, 0.1546], ["Ga", 0.8333, 1.0, 0.1546], ["Ga", 0.6667, 0.1667, 0.1546], ["Ga", 0.8333, 0.5, 0.1546], ["Ga", 0.0, 0.8333, 0.1546], ["Ga", 1.0, 0.3333, 0.1546], ["N", 0.0, 0.5, 0.1673], ["N", 0.1667, 0.8333, 0.1673], ["N", 0.0, 0.0, 0.1673], ["N", 0.1667, 0.3333, 0.1673], ["N", 0.3333, 0.6667, 0.1673], ["N", 0.3333, 0.1667, 0.1673], ["N", 0.5, 0.5, 0.1673], ["N", 0.6667, 0.8333, 0.1673], ["N", 0.5, 0.0, 0.1673], ["N", 0.6667, 0.3333, 0.1673], ["N", 0.8333, 0.6667, 0.1673], ["N", 0.8333, 0.1667, 0.1673], ["Ga", 0.0, 0.5, 0.2061], ["Ga", 0.1667, 0.8333, 0.2061], ["Ga", 0.0, 0.0, 0.2061], ["Ga", 0.1667, 0.3333, 0.2061], ["Ga", 0.3333, 0.6667, 0.2061], ["Ga", 0.3333, 0.1667, 0.2061], ["Ga", 0.5, 0.5, 0.2061], ["Ga", 0.6667, 0.8333, 0.2061], ["Ga", 0.5, 0.0, 0.2061], ["Ga", 0.6667, 0.3333, 0.2061], ["Ga", 0.8333, 0.6667, 0.2061], ["Ga", 0.8333, 0.1667, 0.2061], ["N", 0.1667, 0.6667, 0.2188], ["N", 0.3333, 1.0, 0.2188], ["N", 0.1667, 0.1667, 0.2188], ["N", 0.3333, 0.5, 0.2188], ["N", 0.5, 0.8333, 0.2188], ["N", 0.5, 0.3333, 0.2188], ["N", 0.6667, 0.6667, 0.2188], ["N", 0.8333, 1.0, 0.2188], ["N", 0.6667, 0.1667, 0.2188], ["N", 0.8333, 0.5, 0.2188], ["N", 0.0, 0.8333, 0.2188], ["N", 1.0, 0.3333, 0.2188], ["H", 0.3333, 1.0, 0.2391], ["H", 0.1667, 0.1667, 0.2391], ["H", 0.3333, 0.5, 0.2391], ["H", 0.5, 0.8333, 0.2391], ["H", 0.6667, 0.6667, 0.2391], ["H", 0.6667, 0.1667, 0.2391], ["H", 0.8333, 0.5, 0.2391], ["H", 0.0, 0.8333, 0.2391], ["H", 1.0, 0.3333, 0.2391], ["La", 0.7697, 0.8072, 0.8087], ["La", 0.7822, 0.2812, 0.6172], ["O", 0.0727, 0.8512, 0.7137], ["O", 0.1365, 0.9818, 0.6481], ["O", 0.3084, 0.6711, 0.5956], ["La", 0.4023, 0.5761, 0.6816], ["O", 0.1766, 0.4934, 0.6562], ["O", 0.5945, 0.4255, 0.7591], ["O", 0.3842, 0.1328, 0.7264], ["La", 0.9796, 0.1241, 0.9339], ["Ba", 0.2325, 0.8462, 0.8713], ["La", 0.3444, 0.3026, 0.7498], ["O", 0.6238, 0.6043, 0.834], ["O", 0.8264, 0.8275, 0.764], ["La", 0.7842, 0.1931, 0.8115], ["La", 0.6641, 0.5537, 0.6239], ["O", 0.2867, 0.1553, 0.7921], ["Ba", 0.0832, 0.6809, 0.6232], ["O", 0.5686, 0.7974, 0.7924], ["O", 0.3388, 0.7475, 0.749], ["O", 0.7854, 0.3648, 0.8921], ["O", 0.181, 0.2613, 0.5911], ["O", 0.5046, 0.5109, 0.9639], ["Ba", 0.1111, 0.4753, 0.7543], ["O", 0.4339, 0.4534, 0.6465], ["Ba", 0.575, 0.9781, 0.939], ["O", 0.1057, 0.3283, 0.9089], ["O", 0.7342, 0.7867, 0.6429], ["O", 0.7933, 0.481, 0.7113], ["O", 0.9807, 0.6474, 0.7737], ["O", 0.6804, 0.8478, 0.9634], ["Ba", 0.384, 0.5969, 0.8251], ["O", 0.8325, 0.6528, 0.9612], ["Ba", 0.0305, 0.4223, 0.8708], ["O", 0.9011, 0.0115, 0.6993], ["Ba", 0.3425, 0.1139, 0.6177], ["O", 0.6135, 0.7164, 0.7077], ["O", 0.6222, 0.0197, 0.7187], ["O", 0.7851, 0.9635, 0.9072], ["La", 0.6016, 0.1621, 0.8733], ["La", 0.6454, 0.2382, 0.7344], ["Ba", 0.951, 0.9598, 0.6162], ["O", 0.8841, 0.2767, 0.732], ["O", 0.5108, 0.2928, 0.8601], ["La", 0.6698, 0.6804, 0.9331], ["O", 0.5303, 0.48, 0.9073], ["Ba", 0.5373, 0.3261, 0.8088], ["O", 0.9315, 0.7459, 0.8434], ["La", 0.8012, 0.6103, 0.7458], ["O", 0.7949, 0.3902, 0.8341], ["O", 0.1616, 0.9072, 0.5908], ["O", 0.8973, 0.0425, 0.8241], ["O", 0.0117, 0.3772, 0.8015], ["Ba", 0.5445, 0.8474, 0.6175], ["Ba", 0.4238, 0.9234, 0.7931], ["Ba", 0.8044, 0.4038, 0.9395], ["O", 0.5731, 0.2411, 0.967], ["La", 0.9026, 0.91, 0.8741], ["O", 0.45, 0.804, 0.6664], ["O", 0.9902, 0.4581, 0.5942], ["La", 0.9929, 0.5924, 0.8159], ["Ba", 0.3363, 0.8844, 0.7087], ["O", 0.326, 0.4563, 0.7816], ["O", 0.2078, 0.3531, 0.8441], ["O", 0.1774, 0.3243, 0.9625], ["O", 0.0575, 0.0009, 0.9633], ["Ba", 0.9258, 0.3859, 0.6831], ["O", 0.2207, 0.7104, 0.8309], ["Ba", 0.2945, 0.2767, 0.8794], ["Ba", 0.0583, 0.8029, 0.9327], ["O", 0.0845, 0.1632, 0.7554], ["O", 0.4344, 0.0156, 0.9025], ["Ba", 0.396, 0.2862, 0.9416], ["O", 0.499, 0.029, 0.5956], ["La", 0.713, 0.5236, 0.8683], ["O", 0.8127, 0.1038, 0.5931], ["O", 0.633, 0.3484, 0.5946], ["Ba", 0.158, 0.0911, 0.6923], ["Ba", 0.1111, 0.9295, 0.7613], ["O", 0.8275, 0.1779, 0.9612], ["O", 0.5024, 0.5592, 0.5926], ["La", 0.855, 0.059, 0.7405], ["La", 0.6836, 0.9518, 0.6802], ["O", 0.8417, 0.7136, 0.9015], ["O", 0.835, 0.4985, 0.6422], ["La", 0.1293, 0.2333, 0.805], ["O", 0.3531, 0.74, 0.9638], ["O", 0.0914, 0.0207, 0.899], ["O", 0.8438, 0.7054, 0.5933], ["La", 0.2113, 0.5335, 0.9366], ["La", 0.4961, 0.6786, 0.7505], ["O", 0.15, 0.6364, 0.9035], ["O", 0.571, 0.0546, 0.8337], ["O", 0.3249, 0.4703, 0.7223], ["O", 0.0382, 0.5294, 0.9633], ["La", 0.2676, 0.4603, 0.6182], ["Ba", 0.8527, 0.7367, 0.6847], ["O", 0.7537, 0.161, 0.655], ["O", 0.6388, 0.1671, 0.7777]]}, "definitions": "The barrier for holes is the channel's valence edge less the insulator's, and that for electrons is the insulator's conduction edge less the channel's. By our own rule, the glass's valence edge passes over one filled level for every 20 anions, which in oxides usually puts it 0.2 to 0.7 eV under the highest, and with nitrogen can put it further. Its conduction edge passes over up to as many empty levels that are spread over fewer than ten atoms.", "run_times": ["r²SCAN and HSE06 on the channel's crystal (4 atoms): 11 s on 16 vCPUs (Intel Xeon).", "melt, quench and vibrations of the glass with PET-MAD, 6 runs (90 atoms): 2,168 to 2,321 s each on 4 vCPUs (AMD EPYC).", "r²SCAN relaxation of the glass in the DFT code, 6 runs (90 atoms): 273 to 904 s each on 16 vCPUs (AMD EPYC, Intel Xeon).", "levels of the glass in the DFT code, once with HSE06 and twice with dielectric-dependent PBE0, 6 runs (90 atoms): 292 to 607 s each on 16 vCPUs (AMD EPYC, Intel Xeon).", "melt and quench of the insulator on the channel with PET-MAD, 10 runs (267 atoms): 807 to 1,455 s each on 16 vCPUs (AMD EPYC).", "r²SCAN relaxation of the stack in the DFT code, 10 runs (357 atoms): 957 to 1,558 s each on 16 vCPUs (Intel Xeon)."]}